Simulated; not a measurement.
{"formula": "MnNiAs", "space_group": "Pnma", "property": "relaxed structure and formation energy", "method": {"name": "r²SCAN", "program": "dft", "known_error": "On magnetic metals in our tests, it missed measured formation enthalpies by 0.08 eV per atom and volumes by 2% on average. Its competing phases and elements may have used any of our builds. Put on one zero, their energies agreed within 0.13 meV per atom in nine of ten, but about one magnetic run in fifty ended in another state."}, "notes": ["A learned potential took the relaxation's first steps, and DFT finished it. No distortion of lower symmetry was looked for, except any that an order of spins or orbitals brings, so the crystal may be unstable against one.", "The hull is built from a list of measured and predicted phases of these elements, in the same method. Most of those were relaxed by a learned potential and then loosely by DFT, which in a few left the potential's cell as it was.", "In our tests the cohesive energies of 22 transition metals missed by 0.4 eV per atom on average, and a compound carries its elements' errors in proportion.", "The states at the Fermi level are averaged over about 0.1 eV.", "A real form can lie above another if it is made at high pressure or temperature. DFT can also misrank two forms, as r²SCAN puts rutile above anatase, and hcp Co above bcc.", "r²SCAN can give a metal moments that are too large, or that the real one lacks, and can choose the wrong order.", "r²SCAN's large moments on Mn made several metals' volumes over 5% too large in our tests."], "caution": "Some of these results are doubtful; see the notes after them.", "values": {"formation_energy_eV_per_atom": -0.398, "energy_above_hull_meV_per_atom": 17, "cohesive_energy_eV_per_atom": 3.98, "band_gap_eV": 0.0, "states_at_fermi_level_per_eV_per_atom": 0.24, "unenhanced_sommerfeld_coefficient_mJ_per_K2_per_mol_of_atoms": 0.57, "density_g_per_cm3": 7.53, "volume_Å3_per_atom": 13.86, "magnetic_order": "ferromagnetic", "kind_of_order_is_decided_in_this_method": true, "net_moment_μB_per_formula_unit": 3.99, "dimensions_of_bonding": 3, "is_polar": false, "nearest_neighbours_Å": {"Ni–As": 2.36, "Mn–As": 2.6}, "neighbours": {"Mn": "5 As (1 at 2.60, 2 at 2.63 and 2 at 2.71 Å), 6 Ni at 2.71 to 2.99 Å and 2 Mn at 3.18 Å", "Ni": "4 As (1 at 2.36, 2 at 2.37 and 1 at 2.41 Å), 2 Ni at 2.69 Å and 6 Mn at 2.71 to 2.99 Å [NiAs₄ tetrahedron, angles 98 to 114°]", "As": "4 Ni (1 at 2.36, 2 at 2.37 and 1 at 2.41 Å) and 5 Mn (1 at 2.60, 2 at 2.63 and 2 at 2.71 Å)"}, "lowest_mixture_of_other_formulas": [{"formula": "Mn4Ni3As4", "space_group": "P-43m", "share_of_atoms": 0.853, "formation_energy_eV_per_atom": -0.432, "structure_is_from": "our own calculations"}, {"formula": "MnNi3", "space_group": "Pm-3m", "share_of_atoms": 0.092, "formation_energy_eV_per_atom": -0.203, "structure_is_from": "the Materials Project"}, {"formula": "Ni11As8", "space_group": "P4_12_12", "share_of_atoms": 0.055, "formation_energy_eV_per_atom": -0.309, "structure_is_from": "the Materials Project"}], "energy_above_that_mixture_meV_per_atom": 6}, "structure": {"cell": {"a": 6.268, "b": 3.813, "c": 6.957}, "sites": [["Mn", "4c", 0.0217, 0.25, 0.1817], ["Ni", "4c", 0.1378, 0.25, 0.5563], ["As", "4c", 0.261, 0.25, 0.8763]], "relaxed_in": "r²SCAN", "before_relaxation": {"source": "a calculated one from the Materials Project", "space_group": "Pnma", "cell": {"a": 6.167, "b": 3.779, "c": 6.987}, "sites": [["Mn", "4c", 0.0231, 0.25, 0.1791], ["Ni", "4c", 0.1423, 0.25, 0.5584], ["As", "4c", 0.2583, 0.25, 0.8767]]}}, "notes_on_the_results": {"notes": ["Through its 5 As, Mn shares edges with 6 Mn and 6 Ni, and corners with 8 Mn (Mn–As–Mn 134 to 141°) and 8 Ni. Through its 4 As, Ni shares edges with 6 Mn and 2 Ni, and corners with 8 Mn and 8 Ni (Ni–As–Ni 107 to 126°).", "The formation energy is relative to antiferromagnetic δ-Mn (lower in r²SCAN than its usual form), ferromagnetic fcc Ni and black As (not its usual form).", "The crystal lies 17 meV per atom above another structure of this formula, one built by analogy with a form of MnNiSb, in space group F-43m. That structure has a formation energy of −0.415 eV per atom and 14.7 Å³ per atom, and is listed with 3 atoms in its primitive cell. On its own mesh of k-points, that structure's gap is zero in r²SCAN (a full calculation may find another magnetic order, and a gap that differs by about 1 eV).", "The relaxed crystal is itself among the listed phases, one from the Materials Project, and the Materials Project or the COD lists a sample in its space group.", "Its electrons could fill whole bands, but these overlap the next by at least 1.84 eV."]}, "run_times": {"relaxation_and_ground_state": ["r²SCAN single point (12 atoms, 60 k-points, spin-polarised): 13 s on 4 vCPUs (AMD EPYC).", "r²SCAN single point, 26 runs (spin-polarised): from 7 s (12 atoms, 300 k-points, light settings) to 78 s (48 atoms, 126 k-points, light settings) on 16 vCPUs, summing to 9.8 min.", "r²SCAN relaxation, 4 runs (spin-polarised): from 13 s (12 atoms, 240 k-points, 6 steps) to 34 s (24 atoms, 120 k-points, 7 steps) on 16 vCPUs, summing to 1.7 min.", "r²SCAN single point with band energies (12 atoms, 512 k-points, bands at 246 k-points, spin-polarised): 47 s on 16 vCPUs (AMD EPYC).", "Together these used 3.3 vCPU-hours."]}}